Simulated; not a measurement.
{"material": "amorphous B₁O₀.₉₁N₀.₃₉ on InGaAs₂", "family": "amorphous insulators on silicon, germanium and other cubic channels", "design": {"channel": "InGaAs2", "host": "B", "guest": null, "share": 0.3, "nitrogen": 0.3}, "what": "one periodic stack of amorphous B₁O₀.₉₁N₀.₃₉ and InGaAs₂(001), with two interfaces", "formula": "Ga24In24As40B84N36O84", "method": "A stack is periodic, with two abrupt interfaces on InGaAs₂(001), and has no native oxide, interlayer, hydrogen or fixed charge. Both of the channel's faces end in Ga and In. The insulator has just enough extra anions to take the electrons of the faces' cut bonds. The channel is an unstrained, ordered cell of eight atoms, and not a random alloy. The insulator was melted and quenched between the faces by the learned potential PET-MAD, with every mass set to 25 u, under restraints that keep the channel whole, its back bonds free of anions, the anions apart and the film unpolarised. Then r²SCAN relaxed it for up to about eight steps at one k-point, with the channel's inner planes held, and lined up the two sides by the potentials at their atoms. The insulator's edges are medians over 6 cells of the glass alone, which PET-MAD quenched and r²SCAN relaxed. They are from PBE0 with 1/ε∞ of exact exchange, in one snapshot of PET-MAD's zero-point and 300 K vibrations. The channel's edges are HSE06's at r²SCAN's lattice, with the valence edge raised as spin–orbit coupling raises r²SCAN's. The code is our DFT code, but for the channel's lattice and spin–orbit shift and the glass's ε∞, which are VASP's.", "check_against_measurements": {"summary": "This method failed its check, against internal photoemission from one group on 12 channels and photoemission from seven groups on silicon. Between channels, a change in the insulator's conduction edge over the channel's valence edge was 0.68 eV off (root mean square), where 0.5 was allowed and predicting no change gives 0.70. A change of insulator was 0.69 eV off for electrons, against 0.64, and 0.87 for holes, against 0.92. Without silica, both were about twice as far off as predicting no change. Against internal photoemission, the conduction edges of insulators other than silica lay 0.5 eV too low on silicon, on average, and 0.5 eV too high on germanium. Barriers for holes were 0.7 eV too high on average, and Al₂O₃'s and HfO₂'s on silicon 0.9 to 2.3 eV too high. Nine of the alloy channels weren't compared, SiGe among them. The channel's gap, which the barrier for electrons subtracts, is unchecked, as are the density, the permittivity and the bonds.", "properties": {}}, "caveats": ["The potential feels no long-range field, and it sets where the ions near the interface end up, and so the interface's dipole. Melting eight pairs again in r²SCAN moved their mean barriers by up to 0.7 eV, and the standard errors leave that out.", "A stack has a gap if r²SCAN gives it over 0.3 eV at its one k-point. The others are averaged in, and the mean is unsound if they are the majority.", "By our own rule, a cell is partly crystallised if its cations' strongest Bragg peak is over half a perfect crystal's. Glassy ones have 0.15 to 0.4 of it, and some lie between.", "The hybrid's gaps of these glasses can miss those of real films by about 2 eV either way. Silica's is 9.9 eV against a measured 8.9 (Afanas'ev and Stesmans, 2000)."], "this_stack": {"electron_barrier_ev": null, "hole_barrier_ev": null, "r2scan_gap_at_one_k_point_ev": 0.028}, "mean_of_all_stacks": {"electron_barrier_ev": null, "hole_barrier_ev": null, "percent_with_a_gap": 30.0}, "partly_crystallised": false, "strongest_bragg_peak_of_the_cations": 0.174, "mean_atom_of_the_channel_faces": {"bonds_to_insulator_anions": 1.812, "bonds_to_insulator_cations": 0.125, "bonds_along_the_face": 0.125, "share_with_under_four_bonds": 0.25}, "largest_force_left_ev_angstrom": 0.143, "quench_ps": 13.8, "structure_from_learned_potential": {"lattice_angstrom": [[11.782, 0.0, 0.0], [0.0, 11.782, 0.0], [0.0, 0.0, 37.314]], "sites_fractional": [["Ga", 0.015, 0.0056, 0.3827], ["In", 0.2426, 0.2572, 0.3913], ["Ga", 0.9883, 0.5851, 0.4029], ["In", 0.2666, 0.7074, 0.408], ["Ga", 0.5288, 0.0441, 0.4072], ["In", 0.7538, 0.2435, 0.4041], ["Ga", 0.4789, 0.4763, 0.3801], ["In", 0.7393, 0.7513, 0.3738], ["As", 0.0922, 0.3832, 0.3596], ["As", 0.394, 0.1275, 0.3598], ["As", 0.1384, 0.8632, 0.3591], ["As", 0.3795, 0.632, 0.3525], ["As", 0.6248, 0.3565, 0.3558], ["As", 0.8825, 0.1343, 0.3548], ["As", 0.5995, 0.9006, 0.3568], ["As", 0.898, 0.633, 0.3484], ["Ga", 0.0033, 0.255, 0.3156], ["In", 0.2566, 0.0025, 0.3176], ["Ga", 0.0177, 0.7644, 0.3137], ["In", 0.2375, 0.4907, 0.3171], ["Ga", 0.499, 0.2458, 0.3157], ["In", 0.7515, 0.0048, 0.3154], ["Ga", 0.5007, 0.7573, 0.3154], ["In", 0.7464, 0.4922, 0.3156], ["As", 0.1151, 0.125, 0.2763], ["As", 0.385, 0.375, 0.2763], ["As", 0.1151, 0.625, 0.2763], ["As", 0.385, 0.875, 0.2763], ["As", 0.6151, 0.125, 0.2763], ["As", 0.885, 0.375, 0.2763], ["As", 0.6151, 0.625, 0.2763], ["As", 0.885, 0.875, 0.2763], ["Ga", 0.0, 0.0, 0.2368], ["In", 0.25, 0.25, 0.2368], ["Ga", 0.0, 0.5, 0.2368], ["In", 0.25, 0.75, 0.2368], ["Ga", 0.5, 0.0, 0.2368], ["In", 0.75, 0.25, 0.2368], ["Ga", 0.5, 0.5, 0.2368], ["In", 0.75, 0.75, 0.2368], ["As", 0.1151, 0.375, 0.1973], ["As", 0.385, 0.125, 0.1973], ["As", 0.1151, 0.875, 0.1973], ["As", 0.385, 0.625, 0.1973], ["As", 0.6151, 0.375, 0.1973], ["As", 0.885, 0.125, 0.1973], ["As", 0.6151, 0.875, 0.1973], ["As", 0.885, 0.625, 0.1973], ["Ga", 0.0, 0.25, 0.1579], ["In", 0.25, 0.0, 0.1579], ["Ga", 0.0, 0.75, 0.1579], ["In", 0.25, 0.5, 0.1579], ["Ga", 0.5, 0.25, 0.1579], ["In", 0.75, 0.0, 0.1579], ["Ga", 0.5, 0.75, 0.1579], ["In", 0.75, 0.5, 0.1579], ["As", 0.1151, 0.125, 0.1184], ["As", 0.385, 0.375, 0.1184], ["As", 0.1151, 0.625, 0.1184], ["As", 0.385, 0.875, 0.1184], ["As", 0.6151, 0.125, 0.1184], ["As", 0.885, 0.375, 0.1184], ["As", 0.6151, 0.625, 0.1184], ["As", 0.885, 0.875, 0.1184], ["Ga", 0.0039, 0.9998, 0.0816], ["In", 0.2586, 0.2476, 0.0769], ["Ga", 0.9916, 0.5056, 0.0821], ["In", 0.2514, 0.7479, 0.079], ["Ga", 0.4968, 0.0103, 0.0775], ["In", 0.7501, 0.2522, 0.0795], ["Ga", 0.4968, 0.5049, 0.0777], ["In", 0.7427, 0.7528, 0.0761], ["As", 0.1219, 0.3989, 0.0467], ["As", 0.3889, 0.1263, 0.0308], ["As", 0.1248, 0.889, 0.0442], ["As", 0.3827, 0.6297, 0.0367], ["As", 0.6301, 0.3901, 0.0403], ["As", 0.8942, 0.1258, 0.0415], ["As", 0.6088, 0.8903, 0.037], ["As", 0.8739, 0.6115, 0.0394], ["Ga", 0.0305, 0.2527, 0.0144], ["In", 0.2807, 0.9434, 0.9944], ["Ga", 0.0039, 0.7514, 0.0143], ["In", 0.2127, 0.5438, 0.9991], ["Ga", 0.547, 0.2467, 0.0022], ["In", 0.7532, 0.0135, 0.0001], ["Ga", 0.4618, 0.7906, 0.9979], ["In", 0.7712, 0.4802, 0.9899], ["O", 0.5763, 0.8533, 0.6457], ["O", 0.1148, 0.3144, 0.6742], ["N", 0.653, 0.1136, 0.4298], ["O", 0.5944, 0.4574, 0.7319], ["O", 0.6396, 0.975, 0.6915], ["B", 0.2499, 0.9014, 0.8924], ["O", 0.2708, 0.4369, 0.6771], ["O", 0.27, 0.9974, 0.8727], ["B", 0.1349, 0.0234, 0.7063], ["B", 0.4633, 0.7763, 0.7238], ["B", 0.9658, 0.7467, 0.6797], ["O", 0.6962, 0.6283, 0.7262], ["O", 0.2961, 0.6379, 0.7899], ["B", 0.8471, 0.8627, 0.7559], ["N", 0.7041, 0.6997, 0.6642], ["O", 0.4746, 0.4573, 0.9237], ["N", 0.411, 0.2008, 0.7165], ["O", 0.229, 0.063, 0.5988], ["O", 0.7767, 0.8907, 0.7287], ["O", 0.2215, 0.7671, 0.5839], ["B", 0.4124, 0.4531, 0.8937], ["N", 0.8824, 0.57, 0.446], ["O", 0.8829, 0.8462, 0.994], ["O", 0.1755, 0.7783, 0.8152], ["B", 0.684, 0.2992, 0.6722], ["B", 0.1505, 0.2195, 0.8407], ["B", 0.4517, 0.5375, 0.4599], ["O", 0.8981, 0.3314, 0.8917], ["O", 0.0643, 0.8219, 0.6166], ["B", 0.2224, 0.3393, 0.6632], ["B", 0.3147, 0.6915, 0.7579], ["O", 0.7029, 0.4835, 0.8413], ["O", 0.4262, 0.6921, 0.7465], ["N", 0.47, 0.6351, 0.4824], ["N", 0.4065, 0.1718, 0.6008], ["N", 0.1967, 0.4541, 0.9508], ["N", 0.0572, 0.223, 0.8657], ["O", 0.298, 0.449, 0.8941], ["B", 0.1458, 0.6435, 0.4618], ["O", 0.3725, 0.0068, 0.5606], ["O", 0.6538, 0.6059, 0.3913], ["O", 0.7152, 0.6802, 0.8283], ["B", 0.6522, 0.5442, 0.7472], ["O", 0.7454, 0.613, 0.8879], ["B", 0.9421, 0.6751, 0.7747], ["O", 0.217, 0.9459, 0.7096], ["O", 0.3742, 0.4556, 0.4654], ["B", 0.7353, 0.0782, 0.4558], ["B", 0.7687, 0.0715, 0.869], ["B", 0.1532, 0.1693, 0.9533], ["N", 0.1698, 0.3035, 0.8134], ["B", 0.108, 0.7283, 0.7329], ["B", 0.2612, 0.2293, 0.8009], ["O", 0.0591, 0.755, 0.701], ["B", 0.5777, 0.4471, 0.6953], ["O", 0.86, 0.7495, 0.7651], ["O", 0.333, 0.2341, 0.7743], ["B", 0.0715, 0.237, 0.5614], ["O", 0.0487, 0.6798, 0.7605], ["B", 0.9427, 0.6262, 0.4802], ["B", 0.7576, 0.6959, 0.8623], ["B", 0.3655, 0.2771, 0.7409], ["O", 0.2867, 0.7968, 0.8821], ["N", 0.1098, 0.6446, 0.4247], ["B", 0.9629, 0.8732, 0.6268], ["B", 0.8685, 0.0161, 0.5808], ["B", 0.5898, 0.6636, 0.4874], ["N", 0.815, 0.3286, 0.9547], ["B", 0.6073, 0.1983, 0.842], ["B", 0.5948, 0.4432, 0.9319], ["N", 0.5306, 0.273, 0.8299], ["O", 0.9172, 0.5931, 0.8013], ["B", 0.2545, 0.6849, 0.8832], ["O", 0.6667, 0.4168, 0.6735], ["N", 0.0208, 0.0539, 0.9136], ["O", 0.0023, 0.4028, 0.9394], ["O", 0.3887, 0.9836, 0.4985], ["B", 0.5056, 0.2067, 0.6978], ["O", 0.6451, 0.698, 0.5182], ["B", 0.4388, 0.999, 0.5319], ["N", 0.8556, 0.3405, 0.4401], ["B", 0.1856, 0.8886, 0.8062], ["N", 0.1146, 0.2633, 0.973], ["O", 0.4616, 0.4579, 0.8588], ["O", 0.5666, 0.9276, 0.4752], ["B", 0.8482, 0.18, 0.6794], ["O", 0.141, 0.4461, 0.5213], ["N", 0.55, 0.7427, 0.9613], ["O", 0.8163, 0.1012, 0.902], ["O", 0.0233, 0.992, 0.7138], ["B", 0.6983, 0.5702, 0.8165], ["B", 0.9796, 0.3244, 0.8645], ["O", 0.9983, 0.1988, 0.4674], ["O", 0.603, 0.3261, 0.9525], ["B", 0.7756, 0.1133, 0.5207], ["O", 0.6701, 0.7483, 0.6009], ["B", 0.2789, 0.7505, 0.5545], ["O", 0.0839, 0.4845, 0.7896], ["O", 0.901, 0.9437, 0.7759], ["O", 0.0907, 0.9467, 0.7951], ["O", 0.6821, 0.1758, 0.9801], ["B", 0.5889, 0.8771, 0.6818], ["O", 0.1738, 0.1855, 0.9169], ["N", 0.2644, 0.6758, 0.4659], ["B", 0.8137, 0.6583, 0.6533], ["B", 0.8955, 0.4466, 0.4535], ["N", 0.8324, 0.094, 0.5558], ["B", 0.981, 0.9151, 0.8008], ["B", 0.6453, 0.7658, 0.6364], ["B", 0.7618, 0.6923, 0.5243], ["O", 0.0392, 0.0439, 0.4293], ["O", 0.3983, 0.5514, 0.6227], ["O", 0.1624, 0.1305, 0.6958], ["B", 0.7044, 0.5076, 0.8774], ["B", 0.7839, 0.6319, 0.4623], ["B", 0.0952, 0.392, 0.8118], ["B", 0.3785, 0.264, 0.6215], ["B", 0.3641, 0.4342, 0.6998], ["N", 0.8381, 0.6749, 0.494], ["N", 0.9005, 0.9495, 0.6056], ["O", 0.9524, 0.8525, 0.8306], ["O", 0.8216, 0.9847, 0.8509], ["O", 0.5568, 0.006, 0.5338], ["B", 0.9626, 0.1058, 0.4478], ["O", 0.244, 0.6293, 0.851], ["N", 0.996, 0.4069, 0.8358], ["O", 0.1939, 0.9152, 0.9235], ["B", 0.1841, 0.4165, 0.5541], ["O", 0.157, 0.3097, 0.5672], ["O", 0.7947, 0.2666, 0.6642], ["N", 0.2292, 0.7544, 0.7374], ["N", 0.245, 0.1454, 0.8303], ["N", 0.5699, 0.7819, 0.7069], ["B", 0.9293, 0.9046, 0.9666], ["B", 0.9022, 0.3504, 0.9282], ["B", 0.9437, 0.0651, 0.7014], ["B", 0.9012, 0.0493, 0.9199], ["B", 0.1482, 0.0406, 0.5741], ["B", 0.591, 0.6406, 0.9588], ["O", 0.669, 0.541, 0.7831], ["N", 0.6662, 0.6383, 0.4567], ["O", 0.3624, 0.3992, 0.4031], ["O", 0.9273, 0.84, 0.6604], ["B", 0.4533, 0.9589, 0.4691], ["N", 0.9816, 0.4112, 0.4797], ["O", 0.0837, 0.1226, 0.5582], ["B", 0.658, 0.6997, 0.7005], ["O", 0.2384, 0.6276, 0.9149], ["O", 0.4206, 0.9717, 0.4347], ["B", 0.083, 0.2076, 0.6829], ["B", 0.2764, 0.8553, 0.7198], ["B", 0.2723, 0.0305, 0.8375], ["N", 0.0581, 0.6078, 0.4896], ["O", 0.8087, 0.2273, 0.5164], ["B", 0.0799, 0.1514, 0.8974], ["B", 0.1007, 0.978, 0.9377], ["B", 0.328, 0.5204, 0.597], ["O", 0.8094, 0.7949, 0.8718], ["B", 0.6184, 0.5934, 0.4244], ["N", 0.636, 0.5353, 0.9576], ["B", 0.8762, 0.2085, 0.5465], ["B", 0.9861, 0.5045, 0.8098], ["O", 0.836, 0.6448, 0.6174], ["B", 0.3423, 0.0846, 0.5876], ["B", 0.1066, 0.3742, 0.9531], ["N", 0.6032, 0.221, 0.682], ["N", 0.8211, 0.0724, 0.7002], ["O", 0.6622, 0.4304, 0.9002], ["B", 0.3318, 0.3828, 0.4392], ["O", 0.523, 0.5245, 0.4294], ["O", 0.2744, 0.2706, 0.6397], ["O", 0.2842, 0.9485, 0.8111], ["N", 0.6777, 0.1289, 0.8554], ["B", 0.8579, 0.8768, 0.8507], ["N", 0.7188, 0.0474, 0.4943], ["B", 0.2396, 0.6821, 0.8183], ["O", 0.0369, 0.8945, 0.9571], ["O", 0.9033, 0.6493, 0.6773], ["O", 0.259, 0.299, 0.4456], ["O", 0.4501, 0.3589, 0.6257], ["B", 0.4395, 0.4578, 0.643], ["O", 0.8061, 0.6908, 0.5575], ["N", 0.4664, 0.4703, 0.6816], ["O", 0.9602, 0.2756, 0.558], ["N", 0.2565, 0.4859, 0.5742], ["B", 0.3536, 0.682, 0.4928], ["B", 0.6146, 0.9899, 0.5025], ["B", 0.5007, 0.3699, 0.8426], ["B", 0.7442, 0.9832, 0.7074], ["B", 0.1327, 0.8431, 0.5884], ["B", 0.7674, 0.6931, 0.5919], ["O", 0.3912, 0.8644, 0.716], ["O", 0.8488, 0.0829, 0.4452], ["N", 0.3371, 0.7269, 0.527], ["O", 0.8596, 0.9874, 0.9505], ["O", 0.1182, 0.931, 0.5654], ["B", 0.2399, 0.5103, 0.92], ["O", 0.1096, 0.6762, 0.9905], ["B", 0.7074, 0.2727, 0.9584], ["O", 0.3526, 0.3933, 0.7341], ["B", 0.9479, 0.3011, 0.4641], ["B", 0.0632, 0.4823, 0.4978], ["N", 0.9701, 0.1686, 0.6831], ["O", 0.1547, 0.0582, 0.9665]]}, "structure_after_r2scan": {"lattice_angstrom": [[11.782, 0.0, 0.0], [0.0, 11.782, 0.0], [0.0, 0.0, 37.314]], "sites_fractional": [["Ga", 0.0097, 0.9898, 0.3802], ["In", 0.2368, 0.2526, 0.3877], ["Ga", 0.9955, 0.5673, 0.4018], ["In", 0.27, 0.7024, 0.4103], ["Ga", 0.5114, 0.018, 0.4022], ["In", 0.7342, 0.2197, 0.4031], ["Ga", 0.4761, 0.4667, 0.3787], ["In", 0.7376, 0.7484, 0.3764], ["As", 0.085, 0.3837, 0.36], ["As", 0.3875, 0.1229, 0.3575], ["As", 0.1407, 0.8545, 0.358], ["As", 0.3792, 0.6274, 0.3534], ["As", 0.6227, 0.3491, 0.3545], ["As", 0.8825, 0.1297, 0.3549], ["As", 0.5984, 0.8912, 0.3539], ["As", 0.8977, 0.6342, 0.3495], ["Ga", 0.0002, 0.2531, 0.3154], ["In", 0.2516, 0.9983, 0.3167], ["Ga", 0.0159, 0.7626, 0.3134], ["In", 0.2358, 0.4907, 0.3177], ["Ga", 0.4964, 0.243, 0.3146], ["In", 0.7512, 0.0024, 0.3152], ["Ga", 0.4973, 0.7504, 0.3147], ["In", 0.7467, 0.4926, 0.3166], ["As", 0.1151, 0.125, 0.2763], ["As", 0.385, 0.375, 0.2763], ["As", 0.1151, 0.625, 0.2763], ["As", 0.385, 0.875, 0.2763], ["As", 0.6151, 0.125, 0.2763], ["As", 0.885, 0.375, 0.2763], ["As", 0.6151, 0.625, 0.2763], ["As", 0.885, 0.875, 0.2763], ["Ga", 0.0, 0.0, 0.2368], ["In", 0.25, 0.25, 0.2368], ["Ga", 0.0, 0.5, 0.2368], ["In", 0.25, 0.75, 0.2368], ["Ga", 0.5, 0.0, 0.2368], ["In", 0.75, 0.25, 0.2368], ["Ga", 0.5, 0.5, 0.2368], ["In", 0.75, 0.75, 0.2368], ["As", 0.1151, 0.375, 0.1973], ["As", 0.385, 0.125, 0.1973], ["As", 0.1151, 0.875, 0.1973], ["As", 0.385, 0.625, 0.1973], ["As", 0.6151, 0.375, 0.1973], ["As", 0.885, 0.125, 0.1973], ["As", 0.6151, 0.875, 0.1973], ["As", 0.885, 0.625, 0.1973], ["Ga", 0.0, 0.25, 0.1579], ["In", 0.25, 0.0, 0.1579], ["Ga", 0.0, 0.75, 0.1579], ["In", 0.25, 0.5, 0.1579], ["Ga", 0.5, 0.25, 0.1579], ["In", 0.75, 0.0, 0.1579], ["Ga", 0.5, 0.75, 0.1579], ["In", 0.75, 0.5, 0.1579], ["As", 0.1151, 0.125, 0.1184], ["As", 0.385, 0.375, 0.1184], ["As", 0.1151, 0.625, 0.1184], ["As", 0.385, 0.875, 0.1184], ["As", 0.6151, 0.125, 0.1184], ["As", 0.885, 0.375, 0.1184], ["As", 0.6151, 0.625, 0.1184], ["As", 0.885, 0.875, 0.1184], ["Ga", 0.0059, 0.9984, 0.0811], ["In", 0.258, 0.2463, 0.0764], ["Ga", 0.9907, 0.5061, 0.0817], ["In", 0.2536, 0.7461, 0.0792], ["Ga", 0.4973, 0.0078, 0.0769], ["In", 0.7505, 0.2507, 0.0794], ["Ga", 0.4972, 0.5027, 0.0778], ["In", 0.7439, 0.7508, 0.0762], ["As", 0.1195, 0.3964, 0.0468], ["As", 0.3864, 0.1202, 0.0306], ["As", 0.1241, 0.8823, 0.0437], ["As", 0.3809, 0.6237, 0.0366], ["As", 0.6255, 0.3843, 0.0404], ["As", 0.8904, 0.1199, 0.0418], ["As", 0.6064, 0.8823, 0.0373], ["As", 0.8697, 0.6074, 0.0387], ["Ga", 0.0173, 0.2539, 0.0146], ["In", 0.2808, 0.9325, 0.9924], ["Ga", 0.0006, 0.7473, 0.0132], ["In", 0.2059, 0.5445, 0.9994], ["Ga", 0.5426, 0.2381, 0.0026], ["In", 0.7519, 0.0031, 0.0008], ["Ga", 0.4642, 0.7793, 0.9972], ["In", 0.7615, 0.4736, 0.9891], ["O", 0.5553, 0.7994, 0.6413], ["O", 0.0637, 0.25, 0.657], ["N", 0.6312, 0.0883, 0.427], ["O", 0.5321, 0.4096, 0.7313], ["O", 0.6009, 0.9208, 0.6895], ["B", 0.2444, 0.8955, 0.8986], ["O", 0.223, 0.3684, 0.6666], ["O", 0.2334, 0.9822, 0.8749], ["B", 0.1004, 0.9835, 0.7052], ["B", 0.428, 0.7301, 0.7215], ["B", 0.9426, 0.7076, 0.6827], ["O", 0.6501, 0.5678, 0.7227], ["O", 0.2737, 0.6149, 0.7949], ["B", 0.8087, 0.8097, 0.7546], ["N", 0.6796, 0.6481, 0.6628], ["O", 0.4617, 0.4298, 0.9244], ["N", 0.3621, 0.1446, 0.709], ["O", 0.1988, 0.9879, 0.5922], ["O", 0.7341, 0.838, 0.7284], ["O", 0.1892, 0.6922, 0.5798], ["B", 0.3965, 0.4109, 0.8953], ["N", 0.8863, 0.5375, 0.4432], ["O", 0.8779, 0.8416, 0.9935], ["O", 0.15, 0.7475, 0.8229], ["B", 0.6409, 0.2374, 0.6727], ["B", 0.1394, 0.2036, 0.8413], ["B", 0.4603, 0.5087, 0.4588], ["O", 0.8967, 0.3215, 0.8952], ["O", 0.0393, 0.7614, 0.6138], ["B", 0.1751, 0.2746, 0.6507], ["B", 0.285, 0.6621, 0.7616], ["O", 0.6684, 0.4409, 0.8393], ["O", 0.392, 0.6524, 0.7466], ["N", 0.4769, 0.6034, 0.4821], ["N", 0.3744, 0.0965, 0.5978], ["N", 0.19, 0.4501, 0.9524], ["N", 0.0583, 0.2144, 0.8695], ["O", 0.2846, 0.4341, 0.8953], ["B", 0.1516, 0.6123, 0.4614], ["O", 0.3331, 0.9591, 0.5488], ["O", 0.65, 0.6018, 0.3903], ["O", 0.6635, 0.6365, 0.8229], ["B", 0.6011, 0.4915, 0.7454], ["O", 0.7084, 0.5815, 0.8827], ["B", 0.9069, 0.6346, 0.7765], ["O", 0.189, 0.9152, 0.7117], ["O", 0.3875, 0.4223, 0.4642], ["B", 0.7105, 0.047, 0.4535], ["B", 0.7942, 0.0353, 0.8696], ["B", 0.1514, 0.1704, 0.9565], ["N", 0.1424, 0.2719, 0.8088], ["B", 0.0771, 0.6981, 0.7388], ["B", 0.2244, 0.1883, 0.797], ["O", 0.0295, 0.7194, 0.7061], ["B", 0.5231, 0.3878, 0.6955], ["O", 0.8214, 0.6964, 0.762], ["O", 0.28, 0.1683, 0.7666], ["B", 0.0688, 0.1637, 0.5493], ["O", 0.018, 0.6528, 0.7669], ["B", 0.9488, 0.5824, 0.479], ["B", 0.7073, 0.6615, 0.856], ["B", 0.3086, 0.2152, 0.7344], ["O", 0.2911, 0.7941, 0.8901], ["N", 0.1112, 0.6363, 0.425], ["B", 0.943, 0.8199, 0.6252], ["B", 0.8467, 0.9593, 0.5779], ["B", 0.5969, 0.629, 0.4877], ["N", 0.8101, 0.318, 0.9574], ["B", 0.6294, 0.1377, 0.8396], ["B", 0.5819, 0.4194, 0.9321], ["N", 0.5398, 0.2041, 0.8328], ["O", 0.881, 0.5527, 0.8022], ["B", 0.2718, 0.6794, 0.8899], ["O", 0.6166, 0.3512, 0.6762], ["N", 0.0291, 0.0517, 0.9175], ["O", 0.9904, 0.4084, 0.943], ["O", 0.3622, 0.9241, 0.4879], ["B", 0.4625, 0.1389, 0.6945], ["O", 0.6531, 0.657, 0.5187], ["B", 0.4061, 0.944, 0.5221], ["N", 0.8408, 0.3094, 0.4386], ["B", 0.1498, 0.8562, 0.8114], ["N", 0.1019, 0.2641, 0.9733], ["O", 0.4372, 0.3718, 0.8621], ["O", 0.5481, 0.8889, 0.4662], ["B", 0.8066, 0.1168, 0.6758], ["O", 0.1545, 0.3831, 0.509], ["N", 0.5483, 0.7298, 0.96], ["O", 0.8298, 0.097, 0.8995], ["O", 0.9911, 0.9515, 0.7145], ["B", 0.6541, 0.5235, 0.8134], ["B", 0.9723, 0.3069, 0.8671], ["O", 0.9814, 0.1599, 0.4633], ["O", 0.5966, 0.3086, 0.9549], ["B", 0.7543, 0.0643, 0.5184], ["O", 0.6636, 0.698, 0.5987], ["B", 0.2607, 0.6845, 0.5532], ["O", 0.0185, 0.4221, 0.7791], ["O", 0.8694, 0.8896, 0.7731], ["O", 0.0521, 0.9046, 0.7984], ["O", 0.6794, 0.1625, 0.9823], ["B", 0.5553, 0.8213, 0.6778], ["O", 0.1827, 0.1815, 0.9207], ["N", 0.2713, 0.6413, 0.4656], ["B", 0.7939, 0.6136, 0.6552], ["B", 0.8918, 0.413, 0.45], ["N", 0.8147, 0.0383, 0.5521], ["B", 0.9445, 0.8628, 0.7998], ["B", 0.6287, 0.7138, 0.6336], ["B", 0.7692, 0.6453, 0.5254], ["O", 0.0095, 0.9949, 0.4283], ["O", 0.3838, 0.477, 0.6161], ["O", 0.1211, 0.0856, 0.6888], ["B", 0.6763, 0.4716, 0.8748], ["B", 0.7898, 0.5973, 0.4621], ["B", 0.0545, 0.3478, 0.8054], ["B", 0.3448, 0.195, 0.6163], ["B", 0.3086, 0.368, 0.6919], ["N", 0.8454, 0.6278, 0.4947], ["N", 0.8807, 0.8942, 0.6028], ["O", 0.9081, 0.7918, 0.8267], ["O", 0.8545, 0.9347, 0.8662], ["O", 0.5226, 0.9536, 0.5262], ["B", 0.9386, 0.0662, 0.4459], ["O", 0.2648, 0.6253, 0.8575], ["N", 0.9721, 0.3735, 0.8344], ["O", 0.2075, 0.9205, 0.9326], ["B", 0.1898, 0.342, 0.5415], ["O", 0.1594, 0.2322, 0.5506], ["O", 0.7507, 0.2092, 0.6644], ["N", 0.1977, 0.7264, 0.7424], ["N", 0.228, 0.1233, 0.8304], ["N", 0.5302, 0.7257, 0.7016], ["B", 0.9281, 0.9032, 0.9674], ["B", 0.8969, 0.345, 0.9312], ["B", 0.9068, 0.01, 0.6981], ["B", 0.9084, 0.0465, 0.9206], ["B", 0.1232, 0.9647, 0.5653], ["B", 0.5829, 0.6246, 0.9568], ["O", 0.6233, 0.4869, 0.7808], ["N", 0.6728, 0.6099, 0.4562], ["O", 0.3567, 0.3906, 0.401], ["O", 0.913, 0.7972, 0.66], ["B", 0.4333, 0.9094, 0.4595], ["N", 0.9773, 0.3719, 0.4751], ["O", 0.075, 0.0481, 0.5451], ["B", 0.6204, 0.6442, 0.6974], ["O", 0.2628, 0.618, 0.9208], ["O", 0.4031, 0.9237, 0.4245], ["B", 0.0367, 0.1486, 0.672], ["B", 0.2451, 0.821, 0.7218], ["B", 0.2412, 0.0075, 0.8391], ["N", 0.0653, 0.5599, 0.4865], ["O", 0.794, 0.1761, 0.5138], ["B", 0.0885, 0.1469, 0.9011], ["B", 0.103, 0.9819, 0.9435], ["B", 0.3217, 0.4446, 0.5885], ["O", 0.747, 0.7665, 0.8645], ["B", 0.6222, 0.5749, 0.4234], ["N", 0.625, 0.5182, 0.9553], ["B", 0.8664, 0.1487, 0.5422], ["B", 0.9452, 0.4582, 0.8066], ["O", 0.8266, 0.5992, 0.6198], ["B", 0.3078, 0.0172, 0.5805], ["B", 0.0963, 0.3751, 0.9547], ["N", 0.5576, 0.1544, 0.6773], ["N", 0.7832, 0.0159, 0.6988], ["O", 0.6463, 0.3966, 0.9002], ["B", 0.3369, 0.36, 0.4373], ["O", 0.5294, 0.5017, 0.4275], ["O", 0.234, 0.2069, 0.6281], ["O", 0.2456, 0.922, 0.814], ["N", 0.7119, 0.0693, 0.8458], ["B", 0.833, 0.831, 0.852], ["N", 0.6912, 0.0074, 0.491], ["B", 0.2304, 0.6642, 0.8249], ["O", 0.0382, 0.8944, 0.9605], ["O", 0.8783, 0.6115, 0.6808], ["O", 0.2656, 0.2738, 0.4422], ["O", 0.4214, 0.2821, 0.6231], ["B", 0.4084, 0.3847, 0.6388], ["O", 0.8105, 0.6374, 0.5588], ["N", 0.417, 0.4017, 0.6775], ["O", 0.9594, 0.2077, 0.5511], ["N", 0.2582, 0.4067, 0.5641], ["B", 0.3581, 0.642, 0.494], ["B", 0.5883, 0.9455, 0.4962], ["B", 0.496, 0.2912, 0.8484], ["B", 0.7047, 0.9281, 0.7066], ["B", 0.1034, 0.7726, 0.5843], ["B", 0.7637, 0.6437, 0.5925], ["O", 0.3585, 0.8208, 0.7136], ["O", 0.8239, 0.0511, 0.4433], ["N", 0.3366, 0.6747, 0.5291], ["O", 0.8608, 0.9856, 0.9507], ["O", 0.0899, 0.8551, 0.559], ["B", 0.2427, 0.5011, 0.9227], ["O", 0.1019, 0.6733, 0.987], ["B", 0.704, 0.2592, 0.9609], ["O", 0.288, 0.3271, 0.7258], ["B", 0.9337, 0.264, 0.4614], ["B", 0.0697, 0.4334, 0.4914], ["N", 0.9273, 0.1012, 0.6732], ["O", 0.1503, 0.0623, 0.9721]]}, "definitions": "The barrier for holes is the channel's valence edge less the insulator's, and that for electrons is the insulator's conduction edge less the channel's. By our own rule, the glass's valence edge passes over one filled level for every 20 anions, which in oxides usually puts it 0.2 to 0.7 eV under the highest, and with nitrogen can put it further. Its conduction edge passes over up to as many empty levels that are spread over fewer than ten atoms.", "notes_on_the_results": {"why_null": "Most of this design's stacks have no gap, so charge can cross their interfaces and pin the line-up. The mean barriers are left null, as are those of each stack with no gap."}, "run_times": ["r²SCAN and HSE06 on the channel's crystal in our DFT code (8 atoms): 279 s on 16 vCPUs (AMD EPYC).", "melt, quench and vibrations of the glass with PET-MAD, 6 runs (136 atoms): 3,403 to 3,578 s each on 4 vCPUs (AMD EPYC).", "r²SCAN relaxation of the glass in our DFT code, 6 runs (136 atoms): 225 to 454 s each on 16 vCPUs (AMD EPYC).", "levels of the glass in our DFT code, once with HSE06 and twice with dielectric-dependent PBE0, 6 runs (136 atoms): 219 to 426 s each on 16 vCPUs (AMD EPYC, Intel Xeon).", "melt and quench of the insulator on the channel with PET-MAD, 10 runs (292 atoms): 1,083 to 2,457 s each on 16 vCPUs (AMD EPYC, Intel Xeon).", "r²SCAN relaxation of the stack in our DFT code, 10 runs (292 atoms): 338 to 1,257 s each on 16 vCPUs (AMD EPYC, Intel Xeon)."]}